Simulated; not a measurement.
{"formula": "LaPdGa", "space_group": "Pnma", "property": "pair of antisites", "of": {"defect": "Ga and Pd on each other's sites", "charge": 0}, "method": {"name": "r²SCAN supercell, relaxed in a fixed cell", "program": "our DFT code", "known_error": "It wasn't checked against measurement; in our tests larger cells changed it by up to 0.52 eV, and may change it by more where the two atoms aren't neighbours or leave their sites."}, "notes": ["Two nearby atoms of unlike elements, from among Ga, La and Pd, were exchanged in a supercell of 48 atoms that repeats every 10.6 Å, and all atoms were relaxed in the fixed cell."], "caution": "The crystal's structure or ground state is in some doubt; see the notes after the results.", "structure": {"cell": {"a": 7.289, "b": 4.642, "c": 7.707}, "sites": [["La", "4c", 0.0319, 0.25, 0.192], ["Pd", "4c", 0.2903, 0.25, 0.9023], ["Ga", "4c", 0.1638, 0.25, 0.5772]], "relaxed_in": "r²SCAN", "starting_structure": "a calculated one from the Open Quantum Materials Database"}, "values": {"energy_to_exchange_two_nearby_atoms_eV": 0.52}, "ground_state": {"method": "r²SCAN", "program": "our DFT code", "energy_above_hull_meV_per_atom": 0, "magnetic_order": "none"}, "notes_on_the_results": {"notes": ["The cheapest pair that stays exchanged is Ga–Pd (2.67 Å), whose exchange takes 0.52 eV.", "The mean distance to the atoms that were nearest to each site goes from 2.70 to 2.84 Å with Pd on Ga's site (1 Ga and 3 Pd, which end at 2.63 to 3.01 Å) and from 2.75 to 2.75 Å with Ga on Pd's site (1 La, 1 Pd and 3 Ga, which end at 2.63 to 3.13 Å). Those atoms are each site's nearest before the swap, and needn't be so afterwards.", "A learned potential (PET-OMat) gave DFT its first guesses, and found no other low minimum by pushing the atoms around this pair, leaving aside any in which it goes back. Also relaxed: Ga–Pd (2.70 Å), 0.05 eV higher; Ga–Pd (2.73 Å), 0.48 eV higher. Part of that comparison is only on the relaxation's coarser k-points. La–Pd (3.11 Å) doesn't count, since on relaxing one of the two atoms goes back to its own site. Further pairs were relaxed only with that potential, which puts Ga–La (3.25 Å), Ga–La (3.39 Å), Ga–La (3.12 Å) and 2 more higher, though it can misrank them.", "The remaining notes are on the crystal's structure and ground state.", "Only estimates put some other structures of this formula higher, so one may still be lower. They rest partly on a stored DFT result in ABINIT's r²SCAN, shifted by a fit to the scale of our DFT code's r²SCAN, and partly on a structure that a learned potential relaxed, and DFT didn't."]}, "run_times": {"this_property": ["The learned potential PET-OMat, relaxations of a supercell with an antisite pair (48 atoms, 9 defect positions): 49 s on 16 vCPUs (AMD EPYC).", "Our DFT code, r²SCAN relaxation in a fixed cell, 5 runs (48 atoms, 16 k-points): from 66 s (4 steps) to 6.5 min (15 steps) on 16 vCPUs (Intel Xeon), summing to 13 min.", "Our DFT code, r²SCAN single point, 10 runs (48 atoms): from 87 s (16 k-points, spin-polarised) to 9.5 min (128 k-points) on 16 vCPUs (Intel Xeon), summing to 31 min.", "Our DFT code, r²SCAN single point, 2 runs (12 atoms): 13 s (64 k-points) and 54 s (512 k-points) on 4 vCPUs (Intel Xeon 6975P-C).", "Together these used 12 vCPU-hours.", "Its runs, timed or not, include those on the perfect crystal."]}}